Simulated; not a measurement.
{"formula": "Au2O(TeO3)2", "space_group": "Pba2", "property": "refractive index and optical absorption", "method": {"name": "r²SCAN+rVV10 by independent particles, moved to HSE06's gap, without excitons, local fields, phonons or spin–orbit coupling", "program": "dft", "known_error": "In our tests on 54 crystals with direct gaps over 1.2 eV, it missed the refractive index measured below the gap by 3% on average, while Abbe numbers were about a quarter too high, and absorption near the edge was often only half the measured."}, "notes": ["Local fields would lower the index and the absorption most for light polarised perpendicular to its layers. In our tests on four layered semiconductors, that index less the one within the layers was 0.2 to 0.6 too high, so a large birefringence may be half the real one, and a small one many times too small or of the wrong sign. If p, d or f levels of Au and Te form a band edge, spin–orbit coupling mixes them, which can brighten a weak or forbidden transition, though not one that parity forbids, and can shrink the spread between polarisations.", "The onsets share the error of HSE06's gap. In our tests on 150 semiconductors to which it gave 1 to 4 eV, HSE06 missed the measured gap by 0.3 eV on average, and was up to about 1 eV too narrow in ionic ones.", "Coordinates of k are in the reciprocal axes of the conventional cell.", "The remaining notes are on the crystal's structure and ground state.", "In our tests on compounds of Rh, Ir, Pd, Pt or Au with oxygen or a halogen, the gap in r²SCAN+rVV10 was typically 30 to 50% narrower than HSE06's, which may itself be too wide."], "caution": "Some of these results are doubtful; see the notes after them.", "structure": {"cell": {"a": 6.848, "b": 11.926, "c": 3.97}, "sites": [["Au", "4c", 0.1883, 0.0665, 0], ["Te", "4c", 0.1251, 0.3266, 0.3091], ["O", "2a", 0, 0, 0.681], ["O", "4c", 0.0356, 0.2099, 0.0133], ["O", "4c", 0.1375, 0.6279, 0.3749], ["O", "4c", 0.1616, 0.4253, 0.9423]], "relaxed_in": "r²SCAN+rVV10", "starting_structure": "a guess, made by putting other elements into another crystal's structure, and relaxing or resizing it with learned potentials"}, "values": {"refractive_index_at_long_wavelengths": 2.31, "electronic_permittivity": 5.32, "refractive_index_at_589_nm": 2.42, "refractive_index_at_589_nm_by_polarisation": {"along a": 2.47, "along b": 2.5, "along c": 2.3}, "birefringence_at_long_wavelengths": 0.181, "birefringence_at_589_nm": 0.206, "abbe_number": null, "onset_of_direct_absorption_at_1_per_μm_eV": 3.21, "onset_above_band_gap_eV": 0.59, "onset_of_direct_absorption_at_10_per_μm_eV": 3.74, "direct_absorption_at_589_nm_per_μm": 0, "efficiency_of_an_ideal_solar_cell_0.5_μm_thick_by_direct_absorption_percent": 3.0}, "ground_state": {"method": "r²SCAN+rVV10", "program": "dft", "energy_above_hull_meV_per_atom": 117, "magnetic_order": "none"}, "notes_on_the_results": {"notes": ["Every transition is moved up by 1.11 eV, which makes the least direct gap 2.62 eV, as in HSE06. That is also its band gap.", "The transition across r²SCAN+rVV10's least direct gap, at the zone-boundary point k = (0, 0, 0.5), is forbidden or nearly so: its Kane energy 2|p|²/m is under 0.01 eV. The first transition at that point whose mean Kane energy is 1 eV or more lies 2.23 eV higher.", "Direct absorption that is under 1 per μm, but can still matter in a thick piece, begins at the least direct gap of 2.62 eV.", "Some polarisation reaches 1 per μm at 3.11 eV, and at 3.28 eV all of them do, a spread of 0.17 eV. By axis, it is first reached at 3.21 eV along a, 3.11 eV along b and 3.28 eV along c.", "Up to 10 eV, the mean ε₂, smoothed by 0.1 eV, has peaks of 5.3 at 4.9 eV, 6.2 at 6.8 eV and 4.7 at 8.1 eV.", "The mean index rises by 0.1014 from 656 to 486 nm, for an Abbe number of 14.0, which doesn't count, since the crystal absorbs at or near those wavelengths.", "Sunlight (AM1.5G) offers 4.8 mA/cm² above the band gap of 2.62 eV, of which a film 500 nm thick on a mirror, with no reflection at its front, absorbs 1.4. With only the radiative loss of a perfect absorber with that gap, a film's efficiency would be 3.0%.", "Spin–orbit coupling, which is left out, widens the least direct gap by 0.07 eV, and may move the onsets by as much."]}, "run_times": {"this_property": ["HSE06 single point with band energies (22 atoms, 30 k-points, bands at 6 k-points): 33 s on 16 vCPUs (AMD EPYC).", "r²SCAN+rVV10 single point with independent-particle optics (22 atoms, 60 k-points, 30-point k-mesh for the optics, 181 bands, k·p interpolation between the k-points): 93 s on 4 vCPUs (AMD EPYC).", "r²SCAN+rVV10 single point with independent-particle optics (22 atoms, 60 k-points, 1 k-point for the optics, 32 empty bands): 62 s on 4 vCPUs (AMD EPYC).", "Together these used 19 vCPU-minutes."]}}